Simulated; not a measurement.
{"material": "amorphous Sb₂₉Ge₂₇Te₃₆Se₈", "family": "selector and phase-change alloys", "design": {"base": "Te", "second": "Se", "second_percent": 8, "third": "Ge", "third_percent": 27, "fourth": "Sb", "fourth_percent": 29}, "nominal_atomic_percent": {"Ge": 27.0, "Sb": 29.0, "Se": 8.0, "Te": 36.0}, "method": "One cell of this glass, which learned potentials quenched from the melt and DFT then relaxed. One cell's values scatter about the glass's. The melts were cooled under a load, which was chosen to bring six trial glasses near their measured densities. So fast a quench leaves more disorder than a real glass has, and the composition may really crystallise or unmix. The cells were relaxed in r²SCAN+rVV10 at one k-point, without spin, first by VASP and then more tightly by our DFT code, which moved this cell's atoms by up to 0.74 Å. The density, the neighbours, the spectrum and HSE06's levels are our DFT code's, of the cells as it left them. The moduli, the formation energy and any dielectric constant are VASP's, of the cells as VASP had left them. A cell counts as relaxed if no force is over 0.15 eV/Å. A learned potential proposes how the ions follow a strain or a field, and directions in which it slides are pinned. That can leave one cell's modulus a fifth too high. The moduli are Voigt's averages, an upper bound. Neighbours are counted within 0.4 Å of the sum of their covalent radii but not across four-membered rings, and their means are over the atoms. The mean bond length averages each kind of bond's median. The formation energy is from the elements' crystals and molecules, whose runs had their own cutoff and k-meshes, with no correction. The electrons' responses are plain r²SCAN's. The spectrum is our DFT code's, of independent electrons on a 2×2×2 mesh, with the empty bands raised by HSE06's shift. Tauc's line is fitted where α is 100,000 to 400,000 per cm. The index is at 1550 nm, from that spectrum alone. The index leaves out the defects' absorption, below the Tauc gap or under 0.25 eV in r²SCAN. A nearly gapless cell's index can be a fifth from the others'. In plain r²SCAN this cell's gap is 0.54 eV at Γ, but 0.40 eV on the spectrum's mesh, so a gap at Γ overstates its band gap.", "check_against_measurements": {"summary": "Against measurements on chalcogenide films and glasses, this method's mean error, and its root-mean-square error in a change, were: density 3% low and 4% (32 cases, and 1 with no value); Young's modulus 14% low and 20% (32 cases); index 7% high and 11% (18 cases); dielectric constant κ 4% high and 24% (8 cases, and 2 with no value); Tauc gap 22% low and 29% (27 cases). Over amorphous materials of all sorts, they were 1% high and 2% for 50 bond lengths, and 1% high and 13% for 53 coordination numbers. Between like materials the Tauc gap did no better than predicting no change. There were too few cases to judge dielectric constant κ. No formation energy or thermal conductivity was compared. The check didn't have our DFT code's relaxation, spectra and levels, so the errors with those are untested.", "properties": {"density": {"bar": "met", "least_change_taken_as_resolved": "10%"}, "Young's modulus": {"bar": "missed, with an error in a change of 20%, against a bar of 13% and 44% for predicting no change", "least_change_taken_as_resolved": "22%"}, "refractive index": {"bar": "missed, with an error in a change of 11%, against a bar of 3.5% and 22% for predicting no change", "least_change_taken_as_resolved": "13%"}, "mean bond length": {"bar": "missed, with an error in a change of 2.7% among films, against a bar of 2% and 22% for predicting no change", "least_change_taken_as_resolved": "4%"}, "mean coordination number": {"bar": "missed, with an error in a change of 13% (15% among films), against a bar of 10% and 69% for predicting no change", "least_change_taken_as_resolved": "17%"}}, "failed": {"Tauc gap, between like materials": "an error in a change of 29%, against a bar of 9% and 24% for predicting no change"}}, "atoms_in_the_cell": {"Ge": 26, "Sb": 28, "Se": 8, "Te": 35}, "density_g_per_cm3": 5.7, "youngs_modulus_gpa": null, "mean_coordination": 2.907, "mean_bond_length_angstrom": 2.722, "formation_energy_ev_per_atom": 0.025, "refractive_index": 5.168, "tauc_gap_ev": 0.465, "bulk_modulus_gpa": null, "shear_modulus_gpa": null, "hse06_gap_between_levels_at_gamma_ev": 0.774, "failures": ["It gave no response to a field. As VASP had left it, its Born charges missed their sum rule by over 0.1 e an atom, as a stalled run's can, and it is left out."], "structure_from_the_learned_potential": {"cubic_cell_side_angstrom": 14.458, "positions_angstrom": {"Ge": [[14.123, 7.876, 3.739], [10.637, 6.62, 4.547], [14.312, 7.146, 0.044], [3.183, 1.801, 3.7], [0.964, 0.878, 3.033], [2.228, 5.794, 11.296], [1.275, 4.145, 13.014], [12.804, 5.986, 12.929], [13.906, 2.103, 4.642], [13.65, 0.235, 14.264], [12.179, 11.995, 7.07], [6.585, 1.889, 2.009], [13.874, 10.462, 8.104], [7.397, 3.933, 8.205], [10.862, 4.081, 4.816], [9.56, 5.01, 8.655], [12.922, 8.474, 1.644], [1.795, 12.919, 2.48], [4.759, 0.156, 4.774], [7.667, 5.726, 2.613], [1.407, 9.746, 6.702], [5.439, 8.043, 0.607], [4.674, 11.583, 12.833], [12.732, 11.178, 1.736], [5.605, 4.85, 12.136], [6.516, 9.99, 9.528]], "Sb": [[1.46, 8.049, 10.035], [5.742, 11.851, 1.765], [9.418, 1.136, 7.126], [0.482, 0.475, 8.501], [10.577, 7.131, 1.89], [7.88, 12.349, 9.833], [4.876, 0.989, 11.517], [8.724, 3.011, 13.91], [9.766, 7.6, 8.085], [1.344, 5.867, 4.431], [12.835, 9.725, 11.831], [4.411, 3.514, 2.01], [1.81, 7.142, 7.198], [12.342, 13.095, 10.901], [3.327, 11.549, 7.302], [9.143, 9.671, 1.59], [11.72, 2.86, 11.296], [5.476, 5.528, 9.315], [9.828, 10.846, 6.426], [13.088, 8.218, 9.374], [7.225, 11.89, 13.597], [0.35, 3.063, 7.024], [13.174, 12.663, 4.679], [10.981, 14.236, 0.319], [3.001, 13.663, 12.814], [5.14, 1.39, 7.209], [3.617, 7.569, 3.74], [4.59, 7.07, 6.557]], "Se": [[11.167, 11.68, 14.31], [4.292, 6.867, 12.154], [12.05, 14.076, 8.418], [0.376, 1.956, 0.959], [6.844, 0.041, 3.55], [6.892, 1.037, 14.259], [5.458, 5.161, 3.752], [13.038, 4.136, 3.665]], "Te": [[7.561, 2.937, 5.764], [9.491, 4.802, 11.221], [10.164, 11.632, 3.744], [3.726, 10.23, 0.499], [7.446, 9.071, 13.479], [3.001, 4.111, 9.383], [7.821, 7.777, 10.143], [8.34, 7.266, 5.634], [0.345, 12.338, 0.205], [0.927, 8.961, 12.943], [0.553, 11.871, 9.986], [7.224, 5.488, 14.319], [8.923, 3.131, 2.374], [6.709, 9.038, 2.892], [1.382, 9.86, 4.039], [11.434, 3.504, 7.555], [3.083, 3.157, 5.989], [4.272, 12.039, 4.622], [10.254, 10.924, 10.077], [7.801, 12.88, 6.988], [1.177, 13.631, 6.107], [4.16, 10.27, 10.634], [1.816, 5.645, 0.842], [13.456, 5.106, 10.55], [5.685, 9.684, 6.999], [3.835, 14.149, 1.047], [11.888, 3.766, 14.01], [7.892, 1.656, 9.492], [3.809, 3.041, 13.168], [3.437, 0.062, 9.21], [10.006, 0.342, 12.198], [14.195, 0.94, 11.778], [10.985, 7.833, 12.806], [12.414, 8.234, 5.723], [11.723, 0.633, 4.546]]}}, "structure_relaxed_by_dft": {"cubic_cell_side_angstrom": 14.468, "positions_angstrom": {"Ge": [[14.142, 7.734, 3.543], [10.696, 6.373, 4.547], [14.242, 7.199, 14.45], [3.117, 1.794, 3.781], [0.988, 0.8, 2.983], [2.315, 5.805, 11.22], [1.158, 4.078, 12.777], [12.776, 6.006, 12.887], [13.848, 1.969, 4.522], [13.664, 0.314, 14.27], [12.297, 11.972, 7.162], [6.491, 1.781, 1.956], [14.058, 10.49, 8.102], [7.658, 4.276, 8.245], [10.973, 3.825, 4.79], [9.869, 5.402, 8.582], [12.766, 8.395, 1.585], [1.761, 12.846, 2.398], [4.654, 0.13, 4.846], [7.582, 5.624, 2.592], [1.477, 9.62, 6.643], [5.252, 8.054, 1.31], [4.793, 11.412, 12.912], [12.623, 11.138, 1.768], [5.482, 4.665, 12.082], [6.474, 10.091, 9.455]], "Sb": [[1.684, 8.015, 9.78], [5.826, 11.913, 1.8], [9.317, 1.224, 7.222], [0.484, 0.522, 8.401], [10.595, 6.797, 1.871], [7.345, 12.651, 9.901], [4.911, 0.729, 11.598], [8.647, 3.127, 13.871], [10.126, 8.33, 7.83], [1.49, 5.738, 3.56], [13.005, 9.813, 11.759], [4.33, 3.398, 2.001], [1.916, 6.969, 7.122], [12.496, 13.202, 10.946], [3.229, 11.586, 7.237], [9.218, 9.34, 1.507], [11.604, 2.969, 11.25], [5.69, 5.869, 9.28], [9.746, 11.16, 7.1], [13.307, 8.25, 9.365], [7.317, 11.851, 13.683], [0.278, 3.039, 6.834], [12.669, 12.503, 4.543], [11.005, 0.095, 0.349], [3.032, 13.4, 12.79], [5.401, 1.138, 7.35], [3.56, 7.753, 3.738], [4.762, 6.986, 6.666]], "Se": [[10.863, 11.966, 0.209], [4.206, 6.696, 12.456], [12.238, 14.12, 8.432], [0.505, 1.965, 0.92], [6.753, 0.032, 3.573], [7.0, 0.957, 14.261], [5.409, 5.086, 3.696], [13.063, 4.009, 3.488]], "Te": [[7.651, 3.068, 5.825], [9.49, 4.962, 11.194], [10.121, 11.308, 4.157], [3.731, 10.24, 0.653], [7.461, 8.991, 13.685], [3.367, 4.207, 9.349], [8.163, 8.118, 9.916], [8.545, 7.278, 5.758], [0.173, 12.356, 0.212], [0.95, 9.02, 13.019], [0.695, 11.915, 10.006], [7.051, 5.443, 14.35], [8.743, 3.118, 2.38], [6.901, 9.313, 3.134], [1.337, 9.761, 3.952], [11.392, 3.346, 7.626], [3.006, 3.205, 5.986], [4.071, 12.028, 4.549], [9.903, 11.533, 10.192], [7.1, 13.214, 7.132], [1.158, 13.524, 6.147], [4.261, 9.955, 10.811], [1.873, 5.789, 0.682], [13.584, 5.061, 10.597], [5.698, 9.682, 6.971], [3.783, 14.103, 0.951], [11.881, 3.802, 14.009], [7.813, 1.949, 9.592], [3.684, 2.821, 13.127], [3.534, 14.461, 9.251], [10.128, 0.363, 12.18], [14.231, 1.003, 11.796], [11.031, 7.931, 12.646], [12.703, 7.655, 5.728], [11.526, 0.683, 4.563]]}}, "structure_as_vasp_had_left_it": {"cubic_cell_side_angstrom": 14.459, "positions_angstrom": {"Ge": [[14.142, 7.799, 3.546], [10.713, 6.603, 4.551], [14.287, 7.148, 14.429], [3.145, 1.814, 3.774], [0.988, 0.824, 3.013], [2.287, 5.838, 11.264], [1.225, 4.058, 12.829], [12.808, 5.989, 12.843], [13.868, 2.034, 4.56], [13.635, 0.253, 14.285], [12.194, 11.969, 7.082], [6.526, 1.805, 1.953], [13.985, 10.51, 8.034], [7.442, 4.123, 8.16], [11.013, 4.051, 4.81], [9.621, 5.229, 8.62], [12.833, 8.409, 1.529], [1.785, 12.855, 2.469], [4.681, 0.133, 4.848], [7.674, 5.639, 2.644], [1.435, 9.62, 6.622], [5.525, 8.129, 1.098], [4.785, 11.473, 12.926], [12.629, 11.092, 1.72], [5.607, 4.706, 12.043], [6.411, 10.006, 9.475]], "Sb": [[1.674, 8.037, 9.775], [5.833, 11.936, 1.848], [9.4, 1.179, 7.205], [0.506, 0.466, 8.408], [10.565, 6.952, 1.865], [7.398, 12.545, 9.869], [4.931, 0.718, 11.592], [8.699, 3.134, 13.897], [10.039, 7.919, 8.09], [1.444, 5.731, 3.736], [13.038, 9.806, 11.769], [4.362, 3.427, 1.989], [1.753, 6.955, 7.115], [12.433, 13.135, 10.917], [3.209, 11.566, 7.249], [9.284, 9.571, 1.679], [11.682, 2.908, 11.246], [5.484, 5.679, 9.253], [9.739, 10.915, 7.046], [13.284, 8.267, 9.341], [7.304, 11.96, 13.695], [0.347, 3.049, 6.882], [12.532, 12.575, 4.458], [10.954, 14.419, 0.318], [3.013, 13.451, 12.825], [5.474, 1.043, 7.363], [3.596, 7.679, 3.686], [4.561, 6.95, 6.547]], "Se": [[10.99, 11.84, 14.438], [4.288, 6.726, 12.367], [12.2, 14.113, 8.42], [0.482, 1.933, 0.917], [6.779, 0.019, 3.549], [7.01, 0.983, 14.242], [5.456, 5.098, 3.698], [13.119, 4.102, 3.533]], "Te": [[7.632, 2.919, 5.769], [9.522, 4.896, 11.23], [9.86, 11.644, 4.105], [3.782, 10.214, 0.645], [7.534, 9.101, 13.719], [3.094, 4.136, 9.354], [7.932, 7.925, 10.047], [8.485, 7.235, 5.804], [0.218, 12.3, 0.267], [1.011, 8.996, 13.017], [0.658, 11.898, 9.955], [7.104, 5.465, 14.394], [8.805, 3.101, 2.415], [6.92, 9.293, 3.192], [1.416, 9.768, 3.93], [11.383, 3.459, 7.609], [3.06, 3.207, 6.005], [4.109, 12.019, 4.56], [9.932, 11.353, 10.104], [7.313, 13.114, 7.088], [1.128, 13.497, 6.114], [4.178, 10.056, 10.819], [1.863, 5.684, 0.767], [13.612, 5.04, 10.551], [5.609, 9.604, 6.993], [3.803, 14.121, 0.997], [11.919, 3.791, 14.003], [7.833, 1.884, 9.589], [3.776, 2.876, 13.086], [3.556, 14.38, 9.263], [10.086, 0.361, 12.142], [14.205, 0.935, 11.802], [11.044, 7.897, 12.584], [12.49, 8.331, 5.51], [11.493, 0.835, 4.544]]}}, "notes_on_the_results": {"why_null": "Values of youngs_modulus_gpa, bulk_modulus_gpa and shear_modulus_gpa that aren't known to be sound are left out."}, "run_times": ["melt and quench on a learned NEP in LAMMPS, and an anneal on PET-MAD-S 1.6, 6 runs (97 to 103 atoms): 742 to 1,004 s each on 4 vCPUs (AMD EPYC, Intel Xeon).", "r²SCAN+rVV10 relaxation in our DFT code, 6 runs (97 to 103 atoms): 88 to 201 s each on 8 vCPUs (AMD EPYC).", "r²SCAN optical spectrum and HSE06 levels in our DFT code, 6 runs (97 to 103 atoms): 118 to 363 s each on 16 vCPUs (AMD EPYC, Intel Xeon)."]}